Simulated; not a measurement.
{"formula": "Ca2MnBr6", "space_group": "C2/m", "property": "magnetic ground state among collinear orders", "method": {"name": "r²SCAN+U+rVV10 (U = 1.7 eV on Mn)", "program": "dft", "known_error": "On oxides and halides with a U in our tests, it told rightly whether a magnet has a net moment or is an antiferromagnet in 158 of 184, missed measured ordered moments by 0.3 μB on average, and gave an order to 10 of 11 that really have none. Its competing phases and elements may have used any of our builds. Put on one zero, their energies agreed within 0.13 meV per atom in nine of ten, but about one magnetic run in fifty ended in another state."}, "notes": ["The moments are spins alone, and a site's is that within a sphere whose radius is about 0.4 of its atom's shortest bond.", "A label such as Br3 counts that element's sites, in the structure's order.", "In our tests on five chlorides and bromides, the gap in r²SCAN with a U was up to 1.5 eV too narrow."], "caution": "Some of these results are doubtful; see the notes after them.", "values": {"magnetic_order": "antiferromagnetic", "kind_of_order_is_decided_in_this_method": false, "net_moment_μB_per_formula_unit": 0.0, "site_moments_μB": {"Mn": [4.58, -4.58], "Br3": [0.04, -0.04]}, "list_of_orders": [{"order": "the ground state's order (spins opposed in none of the Mn–Mn pairs at 4.09 Å, all at 7.50 Å and all at 9.50 Å)", "energy_meV_per_magnetic_atom": -0.5}, {"order": "spins opposed in none of the Mn–Mn pairs at 4.09 Å, none at 7.50 Å and all at 9.50 Å", "energy_meV_per_magnetic_atom": -0.3}, {"order": "spins opposed in none of the Mn–Mn pairs at 4.09 Å, all at 7.50 Å and none at 9.50 Å", "energy_meV_per_magnetic_atom": -0.1}, {"order": "parallel spins", "energy_meV_per_magnetic_atom": 0}, {"order": "spins opposed in all of the Mn–Mn pairs at 4.09 Å, half at 7.50 Å and all at 9.50 Å", "energy_meV_per_magnetic_atom": 0.8}]}, "structure": {"cell": {"a": 14.432, "b": 4.088, "c": 9.502, "beta": 102.2}, "sites": [["Ca", "4i", 0.3341, 0, 0.6739], ["Mn", "2a", 0, 0, 0], ["Br", "4i", 0.0228, 0, 0.2891], ["Br", "4i", 0.3085, 0, 0.3633], ["Br", "4i", 0.3705, 0, 0.9834]], "relaxed_in": "r²SCAN+U+rVV10 (U = 1.7 eV on Mn)", "starting_structure": "a calculated one from the Alexandria database"}, "ground_state": {"method": "r²SCAN+U+rVV10", "program": "dft", "energy_above_hull_meV_per_atom": 13}, "notes_on_the_results": {"notes": ["By their coarse meshes of k-points, the list's energies can be several meV off.", "The magnetic order is undecided, since the lowest states are too close to rank with confidence. One of them has a net moment of 5.0 μB per formula unit, and the values are for another. Spins are parallel out to 4.09 Å, and opposed in all of the Mn–Mn pairs at 7.50 Å and in none at 8.18 Å.", "This is the lowest state found from ten collinear starts. The list's distances and energies, per Mn, are from rougher runs with fewer k-points, on the structure relaxed from parallel spins. With the full k-points, and relaxed only where that promised a gain, this state lies 0.3 meV per Mn below parallel spins. Relaxing this order promised next to no gain, so its structure is the one to which the parallel start relaxed. The gap depends on the order: in r²SCAN+U+rVV10 and on the same k-points, another state, with a net moment of 5.0 μB per formula unit, has a gap that is 0.09 eV narrower. In the rougher runs, an opposed order at +0.8 meV per Mn has a gap in r²SCAN+U+rVV10 that is 0.16 eV wider than parallel spins'. The list leaves out further states, from +1.0 up."]}}